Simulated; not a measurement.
{"material": "amorphous SiO₂/largely crystalline HfO₂ with an oxide layer of 50% Dy and 50% Ti", "family": "dipole layers between amorphous silica and largely crystalline hafnia", "design": {"dopant": "Dy", "codopant": "Ti", "share": 50}, "added_cations_1e14_per_cm2": {"Dy": 3.63, "Ti": 3.63}, "method": "Learned potentials made this structure. NEP89 quenched the two films, and PET-MAD relaxed them, and then, with every mass set to 25 u, melted the middle of the stack at 5000 K, held it at 3200 K for 4.5 ps, cooled it to 1400 K in 9 ps and then to 100 K, and relaxed it. r²SCAN in our DFT code at 500 eV (PAW, Γ point, dipole correction) then relaxed it for up to 12 steps, towards 0.12 eV/Å. Atoms tagged 0 stayed where the potentials put them, and those tagged 2 moved as one body. The undoped stacks' and crystalline oxides' values were calculated beforehand in our DFT code, with the same PAW files. A threshold shift is the vacuum step of a blank, which is the same stack with a layer of HfO₂, less this stack's. The learned potential is poor for open 4f shells, so it melted Y in place of Dy, and only the DFT relaxation tells the two apart. There Dy is trivalent, with its 4f electrons held in the core, so their levels are left out of the gap.", "check_against_measurements": "This method missed its check: for six elements, differences between mean shifts were 0.32 V off, where 0.25 was allowed and predicting no change gives 0.44. That supports a large change's direction, and not its size. The other quantities are unchecked. Measured with Dy alone, in other stacks: about −0.25 V from a 1 nm cap, of which an unknown share reached the interface (Van Elshocht et al., Journal of Vacuum Science and Technology B 27, 209, 2009). Measured with Ti alone, in other stacks: about +0.25 V for 1 nm of its oxide (Maeng et al., Applied Physics Letters 96, 082905, 2010).", "limits": "There is no silicon channel, gate metal or fixed charge, and the layer was put at the interface by hand. The potentials have no explicit long-range electrostatics. PET-MAD's energies favour large dipoles more than r²SCAN's do, so it probably exaggerates differences between layers. The slab's free faces can set its gap. The melt's height is fixed by an assumed volume for each oxide, which the added thickness mostly repeats.", "note": "This is one small glass. Its step scatters from glass to glass by 0.6 to 1.2 V, depending on the layer, so only the mean of many is a prediction. A state's shares are as our DFT code divides it among the atoms, and another division would give other shares.", "caution": "Some of these results are doubtful; see the notes after them.", "zero_of_the_shifts": "The blank only adds HfO₂ to HfO₂, which should shift nothing, yet its vacuum step lies 0.26 ± 0.05 V from that of the stack with no layer, for an unknown cause. So the zero of these shifts is unsure by about that much, and those from the blank were mostly more negative than the measured ones. This layer's mean shift is negative from the blank and positive from the stack with no layer, so the calculation doesn't show which way it moves a threshold.", "threshold_shift_of_all_cells_V": {"mean": -0.219, "standard_error": 0.068, "cells": 127, "mean_from_the_stack_with_no_layer": 0.053}, "r2SCAN": {"vacuum_step_hafnia_less_silica_eV": -1.53, "slab_gap_eV": 3.453, "highest_filled_state_shares": {"Si": 0.02, "O": 0.95, "Hf": 0.0, "Ti": 0.0, "Dy": 0.02}, "lowest_empty_state_shares": {"Si": 0.0, "O": 0.23, "Hf": 0.06, "Ti": 0.7, "Dy": 0.01}, "threshold_shift_V": 0.263, "largest_force_left_eV_per_angstrom": 0.086, "dopants": {"Dy": {"effective_coordination_number": 4.63, "oxygen_bond_angstrom": 2.216, "share_of_its_oxygens_on_Si": 0.37, "share_of_its_oxygens_on_Hf": 0.32}, "Ti": {"effective_coordination_number": 3.93, "oxygen_bond_angstrom": 1.838, "share_of_its_oxygens_on_Si": 0.06, "share_of_its_oxygens_on_Hf": 0.5}}, "Si_O_Si_bridges": 45, "oxygens_on_one_Si": 6, "O_O_bonds": 0}, "structure_from_the_learned_potentials": {"cell_angstrom": [10.5, 10.5, 29.0], "elements": "Si O Si O O O O O O Si O O Si O O O Si O O O Si O O O Si O O O O O Si O Si Si Si Si Si Si O O O O O Si Si O O O Si O O Si O Si Si O O Si O Si O O O O Si O O O O O Si O O O O Hf O O O O Hf O O Hf O Hf Hf O O O O O Hf O Hf O Hf O Hf Hf Hf O Hf O Hf O Hf O Hf O O Hf O O Hf O Hf O O O O O O Hf Hf Hf Hf O O O O Hf O O O O O O O O O Hf O O O O Ti Ti O Ti O O O O O Ti O O O O Dy O Dy Dy Dy O", "tags": "1101011001111011100000001111101011110001110010010010100110011011100100011222211212221212111121121112121222112221121122111211122112222222111122121111111111111111111111", "positions_angstrom": [[9.104, 3.852, 12.519], [10.461, 9.355, 11.671], [9.562, 9.841, 6.454], [1.519, 7.783, 9.588], [8.583, 8.67, 5.846], [0.138, 3.898, 11.979], [1.511, 0.269, 15.337], [3.155, 3.699, 8.009], [9.185, 4.072, 5.749], [3.784, 5.41, 11.419], [4.165, 0.952, 12.437], [1.658, 0.714, 11.902], [8.044, 7.288, 9.367], [2.905, 9.26, 7.742], [3.304, 9.569, 10.54], [5.956, 3.703, 9.799], [2.299, 9.195, 9.304], [1.441, 1.63, 7.445], [7.373, 2.01, 5.929], [2.531, 6.176, 7.459], [7.741, 3.559, 6.38], [5.068, 5.57, 7.739], [2.299, 7.861, 5.518], [6.284, 1.317, 8.2], [3.105, 10.314, 12.053], [1.358, 2.826, 9.763], [9.762, 1.076, 10.632], [5.36, 5.113, 11.78], [7.763, 10.478, 12.263], [8.574, 0.166, 7.471], [9.336, 8.217, 11.819], [7.752, 3.458, 8.036], [8.135, 9.832, 13.761], [6.852, 2.563, 9.081], [6.598, 4.862, 10.755], [8.395, 1.21, 11.477], [7.122, 0.737, 6.944], [2.515, 6.272, 5.841], [0.587, 4.054, 7.465], [6.828, 9.727, 14.672], [8.838, 2.253, 12.649], [3.69, 5.73, 9.833], [2.121, 0.061, 5.541], [1.067, 1.28, 5.876], [0.363, 6.731, 9.994], [4.037, 5.784, 5.365], [10.129, 0.573, 5.542], [1.122, 10.306, 9.437], [3.575, 5.255, 8.293], [0.416, 9.106, 6.966], [7.965, 4.503, 11.582], [7.108, 8.424, 6.545], [1.075, 5.294, 10.007], [5.492, 5.781, 6.178], [1.964, 9.177, 6.416], [9.56, 6.771, 8.991], [8.228, 8.304, 10.617], [1.657, 3.068, 8.181], [7.347, 8.009, 8.104], [1.341, 3.98, 10.905], [7.037, 6.112, 9.843], [6.373, 9.893, 6.386], [3.282, 6.441, 12.493], [2.838, 4.034, 11.598], [0.522, 0.142, 10.888], [0.985, 2.749, 5.167], [1.237, 5.369, 5.293], [7.448, 1.855, 10.384], [6.233, 7.219, 5.912], [6.572, 4.59, 5.852], [0.334, 4.105, 5.864], [10.219, 6.876, 11.503], [9.262, 0.227, 14.459], [2.35, 8.178, 22.013], [0.587, 3.245, 23.828], [4.099, 7.064, 22.299], [5.845, 5.658, 21.814], [0.655, 1.547, 20.083], [4.127, 9.544, 19.537], [7.604, 0.438, 23.765], [5.873, 0.15, 19.688], [4.095, 3.249, 23.826], [0.594, 0.436, 23.771], [4.093, 1.813, 22.301], [5.859, 6.862, 18.119], [0.599, 7.062, 22.306], [9.31, 5.398, 19.668], [7.591, 3.247, 23.824], [4.052, 4.238, 19.986], [0.606, 6.817, 20.163], [4.047, 1.539, 20.153], [9.296, 4.047, 18.129], [9.342, 4.397, 23.401], [0.624, 3.028, 16.342], [5.762, 5.509, 19.706], [2.338, 0.401, 21.816], [9.37, 0.187, 19.705], [1.595, 5.877, 15.271], [7.682, 2.789, 18.381], [2.341, 4.396, 23.401], [2.333, 0.158, 19.699], [5.843, 2.929, 22.006], [0.555, 8.105, 18.575], [4.092, 5.688, 23.767], [0.589, 1.811, 22.299], [4.106, 8.496, 23.828], [7.669, 8.119, 18.572], [2.068, 9.466, 17.933], [5.844, 4.398, 23.395], [7.599, 8.497, 23.826], [5.85, 8.181, 22.004], [4.062, 8.173, 17.901], [9.357, 1.558, 18.228], [9.342, 5.657, 21.82], [2.377, 5.512, 19.659], [4.062, 1.57, 15.814], [9.352, 9.649, 23.397], [9.353, 8.179, 22.012], [2.332, 6.973, 18.214], [9.353, 9.288, 18.171], [7.603, 1.537, 20.103], [0.604, 8.494, 23.833], [7.554, 6.806, 20.151], [4.059, 2.866, 18.528], [0.512, 2.893, 18.342], [7.595, 1.813, 22.295], [5.852, 9.646, 23.396], [7.468, 4.303, 19.788], [6.233, 9.463, 17.922], [5.847, 0.404, 21.814], [7.59, 5.69, 23.773], [7.599, 7.064, 22.3], [4.096, 0.438, 23.769], [2.34, 2.925, 22.016], [9.348, 0.404, 21.81], [2.336, 5.653, 21.818], [2.42, 1.516, 18.103], [0.631, 4.34, 19.806], [4.1, 6.78, 20.132], [0.618, 9.498, 20.029], [0.593, 5.686, 23.778], [2.351, 9.647, 23.401], [7.607, 9.499, 20.041], [9.341, 2.931, 22.008], [5.547, 4.249, 17.949], [9.017, 4.201, 14.095], [2.77, 0.371, 16.477], [5.181, 5.464, 16.436], [6.218, 3.022, 13.931], [7.389, 3.732, 14.969], [2.003, 3.192, 14.217], [4.229, 7.009, 16.129], [7.431, 2.508, 16.349], [6.708, 5.346, 15.548], [8.681, 8.325, 13.284], [2.039, 4.263, 15.714], [2.928, 9.215, 13.199], [2.439, 4.118, 17.953], [4.087, 9.544, 16.398], [9.351, 6.828, 18.238], [4.06, 2.634, 13.702], [4.002, 4.369, 15.587], [2.922, 7.424, 14.292], [0.208, 1.784, 14.507], [5.97, 0.419, 16.142], [5.779, 1.608, 18.243]]}, "structure_after_r2SCAN": {"cell_angstrom": [10.5, 10.5, 29.0], "elements": "Si O Si O O O O O O Si O O Si O O O Si O O O Si O O O Si O O O O O Si O Si Si Si Si Si Si O O O O O Si Si O O O Si O O Si O Si Si O O Si O Si O O O O Si O O O O O Si O O O O Hf O O O O Hf O O Hf O Hf Hf O O O O O Hf O Hf O Hf O Hf Hf Hf O Hf O Hf O Hf O Hf O O Hf O O Hf O Hf O O O O O O Hf Hf Hf Hf O O O O Hf O O O O O O O O O Hf O O O O Ti Ti O Ti O O O O O Ti O O O O Dy O Dy Dy Dy O", "tags": "1101011001111011100000001111101011110001110010010010100110011011100100011222211212221212111121121112121222112221121122111211122112222222111122121111111111111111111111", "positions_angstrom": [[9.038, 3.902, 12.41], [10.399, 9.426, 11.66], [9.562, 9.841, 6.454], [1.511, 7.816, 9.602], [8.583, 8.67, 5.846], [0.089, 3.897, 11.928], [1.444, 0.447, 15.064], [3.155, 3.699, 8.009], [9.185, 4.072, 5.749], [3.75, 5.456, 11.386], [4.077, 1.076, 12.379], [1.571, 0.817, 11.808], [8.012, 7.312, 9.384], [2.905, 9.26, 7.742], [3.261, 9.704, 10.474], [5.883, 3.747, 9.716], [2.257, 9.24, 9.279], [1.441, 1.63, 7.445], [7.373, 2.01, 5.929], [2.531, 6.176, 7.459], [7.741, 3.559, 6.38], [5.068, 5.57, 7.739], [2.299, 7.861, 5.518], [6.284, 1.317, 8.2], [3.027, 10.442, 11.973], [1.343, 2.848, 9.757], [9.66, 1.104, 10.565], [5.316, 5.13, 11.749], [7.705, 10.507, 12.246], [8.574, 0.166, 7.471], [9.306, 8.262, 11.829], [7.752, 3.458, 8.036], [8.075, 9.873, 13.753], [6.808, 2.588, 9.061], [6.527, 4.897, 10.682], [8.317, 1.235, 11.448], [7.122, 0.737, 6.944], [2.515, 6.272, 5.841], [0.587, 4.054, 7.465], [6.759, 9.761, 14.643], [8.779, 2.299, 12.602], [3.668, 5.765, 9.812], [2.121, 0.061, 5.541], [1.067, 1.28, 5.876], [0.349, 6.776, 10.012], [4.037, 5.784, 5.365], [10.129, 0.573, 5.542], [1.031, 10.305, 9.385], [3.575, 5.255, 8.293], [0.416, 9.106, 6.966], [7.926, 4.51, 11.431], [7.108, 8.424, 6.545], [1.054, 5.334, 10.012], [5.492, 5.781, 6.178], [1.964, 9.177, 6.416], [9.531, 6.788, 9.033], [8.19, 8.318, 10.64], [1.657, 3.068, 8.181], [7.347, 8.009, 8.104], [1.311, 4.009, 10.882], [6.948, 6.176, 9.82], [6.373, 9.893, 6.386], [3.214, 6.507, 12.412], [2.813, 4.07, 11.581], [0.44, 0.19, 10.824], [0.985, 2.749, 5.167], [1.237, 5.369, 5.293], [7.328, 1.904, 10.41], [6.233, 7.219, 5.912], [6.572, 4.59, 5.852], [0.334, 4.105, 5.864], [10.223, 6.936, 11.53], [9.192, 0.289, 14.429], [2.178, 8.397, 21.757], [0.415, 3.464, 23.572], [3.927, 7.283, 22.044], [5.672, 5.877, 21.558], [0.489, 1.768, 19.838], [3.957, 9.776, 19.302], [7.431, 0.657, 23.509], [5.709, 0.372, 19.444], [3.923, 3.468, 23.57], [0.421, 0.654, 23.515], [3.92, 2.032, 22.046], [5.699, 7.088, 17.866], [0.427, 7.28, 22.05], [9.138, 5.633, 19.412], [7.419, 3.466, 23.568], [3.881, 4.47, 19.722], [0.428, 7.041, 19.908], [3.873, 1.772, 19.904], [9.128, 4.268, 17.898], [9.169, 4.616, 23.145], [0.444, 3.176, 16.135], [5.595, 5.734, 19.449], [2.165, 0.62, 21.56], [9.2, 0.394, 19.465], [1.36, 6.008, 15.077], [7.518, 3.007, 18.168], [2.169, 4.615, 23.145], [2.165, 0.376, 19.453], [5.671, 3.148, 21.75], [0.381, 8.334, 18.328], [3.919, 5.907, 23.512], [0.417, 2.03, 22.043], [3.933, 8.715, 23.572], [7.507, 8.357, 18.321], [1.894, 9.691, 17.691], [5.672, 4.617, 23.139], [7.426, 8.716, 23.57], [5.677, 8.4, 21.749], [3.89, 8.371, 17.702], [9.186, 1.777, 18.007], [9.17, 5.876, 21.564], [2.199, 5.726, 19.404], [3.927, 1.824, 15.64], [9.18, 9.868, 23.141], [9.18, 8.398, 21.757], [2.152, 7.189, 17.967], [9.186, 9.52, 17.932], [7.429, 1.754, 19.864], [0.432, 8.713, 23.578], [7.387, 7.032, 19.893], [3.894, 3.08, 18.274], [0.334, 3.106, 18.13], [7.422, 2.032, 22.039], [5.68, 9.865, 23.14], [7.291, 4.531, 19.544], [6.095, 9.722, 17.705], [5.674, 0.623, 21.558], [7.418, 5.909, 23.517], [7.427, 7.283, 22.044], [3.923, 0.657, 23.514], [2.168, 3.144, 21.76], [9.175, 0.623, 21.554], [2.163, 5.872, 21.562], [2.262, 1.735, 17.868], [0.463, 4.569, 19.568], [3.933, 7.019, 19.857], [0.449, 9.717, 19.79], [0.421, 5.905, 23.522], [2.178, 9.866, 23.146], [7.447, 9.712, 19.815], [9.169, 3.15, 21.752], [5.378, 4.479, 17.692], [8.905, 4.334, 13.953], [2.645, 0.584, 16.262], [5.029, 5.691, 16.193], [6.115, 3.129, 13.759], [7.25, 3.906, 14.788], [1.866, 3.323, 14.063], [4.054, 7.242, 15.923], [7.286, 2.682, 16.153], [6.546, 5.536, 15.294], [8.655, 8.374, 13.295], [1.864, 4.414, 15.524], [2.835, 9.324, 13.087], [2.258, 4.329, 17.704], [3.978, 9.794, 16.241], [9.184, 7.052, 17.983], [3.936, 2.834, 13.527], [3.836, 4.604, 15.353], [2.716, 7.533, 14.142], [0.066, 1.92, 14.342], [5.836, 0.644, 15.928], [5.612, 1.842, 18.014]]}, "notes_on_the_results": {"known_limit": "Where our DFT code holds a lanthanide's 4f shell in the core, it uses pslibrary's PAW files with an added f projector. That projector was set by agreement with VASP, so a repeat in VASP isn't wholly independent. "}, "run_times": ["melt and quench of 2 cells with the learned potential PET-MAD, 64 runs (166 atoms): 2,446 to 5,198 s each on 4 vCPUs (AMD EPYC, Intel Xeon).", "r²SCAN relaxation in our DFT code, 127 runs (166 atoms): 114 to 1,018 s each on 16 vCPUs (AMD EPYC, Intel Xeon).", "HSE06 single point in our DFT code, 4 runs (166 atoms): 541 to 1,932 s each on 16 vCPUs (AMD EPYC, Intel Xeon)."]}